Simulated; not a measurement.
{"material": "an amorphous solid of 100.0% C by atoms, at 3.4 g/cm³", "nominal_atomic_percent": {"C": 100.0}, "how_its_cells_were_made": "Learned potentials (NEPs) cooled 6 melts of about 100 atoms (starting temperature 6000 to 6500 K) at 53 to 230 K/ps, at the stated density. Of several coolings of each, the amorphous one of lowest energy was annealed by the learned potential PET-MAD. The amorphous ones were 6 from NEP89. VASP, in r²SCAN+rVV10 without spin, then relaxed each glass's atoms at 0 K. Springs hindered gas molecules from forming while it was hot. The density is an input. So fast a quench leaves far more dangling bonds than a real film has, and the composition may really crystallise or unmix.", "cell": "Number 6 of 6. One cell's values scatter about the glass's.", "atoms_in_the_cell": {"C": 100}, "structure": {"method": "A learned potential's quench, last relaxed in r²SCAN+rVV10 by our DFT code.", "cubic_cell_side_angstrom": 8.371, "positions_angstrom": {"C": [[0.52, 1.03, 5.95], [3.24, 0.69, 0.31], [4.26, 0.1, 7.87], [5.42, 4.56, 5.93], [5.65, 2.16, 3.88], [2.72, 4.9, 1.95], [4.62, 1.05, 3.8], [6.73, 7.01, 2.8], [4.85, 3.47, 1.82], [8.22, 7.01, 3.44], [2.94, 7.57, 6.06], [7.74, 3.82, 1.71], [3.16, 5.19, 6.04], [1.68, 2.99, 7.06], [5.18, 5.0, 7.42], [5.83, 0.65, 1.47], [6.85, 8.24, 7.7], [0.6, 1.74, 4.46], [3.83, 3.86, 4.01], [5.42, 0.14, 5.87], [7.69, 2.32, 4.06], [3.9, 6.46, 5.87], [6.3, 4.44, 8.31], [6.61, 8.16, 3.89], [3.25, 3.13, 7.69], [0.54, 7.96, 5.58], [7.79, 3.78, 3.27], [4.71, 5.91, 2.06], [1.5, 1.58, 2.01], [5.92, 5.57, 4.9], [3.98, 0.31, 6.4], [4.77, 7.12, 1.23], [1.8, 4.98, 5.5], [4.56, 1.02, 2.24], [7.39, 7.56, 0.6], [1.68, 5.17, 4.04], [4.06, 4.05, 5.54], [7.2, 2.56, 1.09], [2.73, 6.58, 8.26], [2.4, 0.25, 3.87], [6.12, 7.35, 6.64], [4.05, 4.69, 1.34], [7.58, 1.13, 7.01], [3.74, 8.29, 1.71], [3.81, 4.5, 8.15], [8.13, 2.08, 8.29], [6.14, 5.63, 2.48], [6.97, 6.43, 5.66], [1.49, 2.94, 4.44], [0.73, 5.56, 0.85], [4.71, 6.65, 4.55], [5.22, 3.54, 3.31], [6.6, 2.44, 5.08], [7.88, 5.52, 6.51], [1.24, 6.48, 3.67], [2.03, 6.13, 1.23], [3.25, 1.51, 5.93], [1.8, 1.49, 6.73], [6.29, 1.41, 6.12], [3.88, 6.36, 3.32], [3.76, 2.1, 0.28], [1.85, 7.65, 4.84], [5.24, 2.12, 8.18], [4.96, 6.44, 7.13], [3.28, 1.36, 4.38], [3.91, 2.34, 1.71], [7.08, 1.29, 1.86], [6.92, 5.09, 1.19], [0.4, 3.38, 7.9], [8.18, 0.24, 1.38], [6.39, 3.49, 6.18], [7.45, 4.2, 7.21], [1.56, 3.58, 5.73], [0.81, 1.14, 0.69], [2.53, 2.55, 2.31], [7.7, 7.47, 4.76], [1.89, 0.59, 8.01], [5.43, 2.45, 6.78], [0.79, 7.02, 6.73], [2.84, 2.66, 3.8], [1.16, 0.84, 3.23], [7.91, 6.14, 0.76], [5.59, 0.69, 8.35], [5.27, 8.16, 4.46], [1.73, 3.81, 2.02], [6.87, 1.35, 3.31], [2.76, 5.31, 7.52], [6.33, 4.66, 3.61], [0.52, 8.04, 2.56], [3.06, 5.1, 3.42], [3.0, 7.66, 2.82], [5.89, 3.12, 0.65], [1.74, 7.08, 2.37], [1.97, 7.54, 7.43], [3.97, 2.77, 6.37], [0.66, 4.08, 0.98], [6.19, 7.61, 1.51], [0.91, 5.67, 6.39], [0.96, 4.0, 3.45], [4.23, 7.06, 8.22]]}}, "density": {"method": "It's an input.", "g_per_cm3": 3.4}, "pressure": {"method": "The static pressure at that density, in r²SCAN+rVV10 by our DFT code.", "known_error": "It was within 1.5 GPa of VASP's in 19 films. It depends on the quench, and isn't a prediction of a deposited film's stress.", "caution": "Some of these results are doubtful; see the notes after them.", "gpa": 13.9, "notes_on_the_results": {"caution": ["At this density the quenched network is strongly compressed, so the values below aren't those of a film that is free of stress."]}}, "thermal_conductivity": {"method": "Calculated by the harmonic theory of Allen and Feldman, in r²SCAN+rVV10 without spin, by our plane-wave PAW DFT code. That relaxed the cell's atoms again at its volume, to 0.003 eV/Å, and found its force constants by perturbation theory, at 500 eV and the k-point (¼, ¼, ¼). They were interpolated to 4×4×4 wavevectors. The long-ranged forces of the Born charges are left out in this cell, where the filled and empty levels at that k-point, which may be a defect's, lie within 0.5 eV, and the levels there are smeared by 0.05 eV. A mode's diffusivity sums its couplings to the others by the heat flux, and we gave that sum's delta function a Gaussian's standard deviation of 3.2 meV, which is four spacings of the lower half of the modes. The modes have Bose–Einstein statistics, and the structure is frozen at every temperature. Anharmonicity, the long free paths of sound waves, any electrons' heat and a film's interfaces are left out.", "known_error": "It failed its check, and can read far too low. For 17 films of silicon nitride, silicon and carbon at room temperature, it gave a median 0.7 of the measured value, and 0.4 to 1.0 for eight in ten. It told them apart no better than one constant does. Hydrogenated silicon came out at a third of the measured value, and a bulk diamond-like carbon at under a tenth. Three carbon films read 0.8 to 1.5 at room temperature, and 0.4 to 0.9 at 100 K.", "cautions": ["Some of these results are doubtful; see the notes after them."], "at_300_k_w_per_m_k": 2.72, "along_x_y_and_z_at_300_k_w_per_m_k": [2.53, 2.96, 2.67], "by_temperature_w_per_m_k": {"100 K": 0.477, "150 K": 1.03, "200 K": 1.63, "250 K": 2.21, "300 K": 2.72, "400 K": 3.51, "500 K": 4.04, "600 K": 4.4}, "notes_on_the_results": {"cautions": ["In this cell, halving or doubling the Gaussian changes the value at 300 K by 22%.", "In this cell, halving or doubling the Gaussian changes the value at 100 K by 58%."]}}, "run_times": ["r²SCAN+rVV10 relaxation, perturbation theory and Allen–Feldman sums in our DFT code (100 atoms): 261 s on 16 vCPUs (AMD EPYC)."]}